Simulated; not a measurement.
{"formula": "NaEuO2", "space_group": "C2/c", "property": "electric field gradients and quadrupole couplings", "method": {"name": "r²SCAN", "program": "dft", "known_error": "In our tests on 74 crystals, none a known magnet or with a U, 83 quadrupole couplings lay typically 10% from the measured ones, but small ones can be far off, and in four salts with nearly degenerate d orbitals Fe's Mössbauer splittings were mostly 1.6 to 3 times too large."}, "notes": ["The gradients are for atoms at rest. Vzz is the tensor's principal value of largest size. A coupling is the size of eQVzz/h, for the isotope's tabulated quadrupole moment Q (Stone, IAEA, INDC(NDS)-0833, 2021). A site's number counts its element's sites in the structure's order.", "Spin–orbit coupling is left out, which can move the gradients at and beside Eu. In our tests it moved some heavy elements' by next to nothing, and Bi's in Bi₂Se₃ by over half.", "The gradients are those of the magnetic state, whose order, uneven filling of the orbitals or slight distortion can give a site a gradient or an asymmetry that the structure's symmetry forbids. Where it makes a site's atoms differ, the largest is given. An NQR line leaves out the hyperfine field of that order, which would split it.", "The remaining notes are on the crystal's structure and ground state.", "r²SCAN can make the volume of a compound of divalent Eu 5% too small. It also binds trivalent Eu too weakly, by about 0.6 eV for each Eu atom beyond its usual error, in our test against measurement.", "r²SCAN can choose the wrong magnetic order in a metal."], "caution": "Some of these results are doubtful; see the notes after them.", "structure": {"cell": {"a": 6.694, "b": 13.545, "c": 6.068, "beta": 123.01}, "sites": [["Na", "4e", 0, 0.0566, 0.25], ["Na", "4e", 0, 0.8185, 0.25], ["Eu", "4e", 0, 0.3071, 0.25], ["Eu", "4e", 0, 0.5671, 0.25], ["O", "8f", 0.2091, 0.4368, 0.2086], ["O", "8f", 0.231, 0.3123, 0.7104]], "relaxed_in": "r²SCAN", "starting_structure": "a guess, made by putting other elements into another crystal's structure, and relaxing or resizing it with learned potentials"}, "values": {"sites": {"Na1": {"Vzz_1e21_V_per_m2": 1.46, "asymmetry": 0.08, "Vzz_axis": "at 86° to its shortest bond (to O)", "isotope": "23Na", "quadrupole_coupling_size_MHz": 3.66, "highest_NQR_line_MHz": 1.83}, "Na2": {"Vzz_1e21_V_per_m2": 1.34, "asymmetry": 0.09, "Vzz_axis": "at 86° to its shortest bond (to O)", "isotope": "23Na", "quadrupole_coupling_size_MHz": 3.37, "highest_NQR_line_MHz": 1.69}, "Eu1": {"Vzz_1e21_V_per_m2": null}, "Eu2": {"Vzz_1e21_V_per_m2": null}, "O1": {"Vzz_1e21_V_per_m2": -1.17, "asymmetry": 0.92, "isotope": "17O", "quadrupole_coupling_size_MHz": 0.722, "highest_NQR_line_MHz": 0.193}, "O2": {"Vzz_1e21_V_per_m2": -1.01, "asymmetry": 0.91, "isotope": "17O", "quadrupole_coupling_size_MHz": 0.627, "highest_NQR_line_MHz": 0.168}}}, "ground_state": {"method": "r²SCAN", "program": "dft", "energy_above_hull_meV_per_atom": 0, "magnetic_order": "ferromagnetic"}, "notes_on_the_results": {"notes": ["In 10²¹ V/m², Vzz comes out as +3.52 (asymmetry 0.22) at Eu1 and +12.1 (asymmetry 0.50) at Eu2. That isn't given as a value, since the f shell isn't half full, and this calculation can't be relied on for which of its orbitals are filled.", "At O1 and O2, a coarser mesh of k-points may change the gradient by up to a quarter, or by 0.04 × 10²¹ V/m² where it is small.", "Where the asymmetry is near 1, Vzz's sign and axis say little.", "The remaining notes are on the crystal's structure and ground state.", "Its Eu has a moment of about 6 μB, which marks it as trivalent, or nearly so. The real trivalent ion has no moment in its ground state, since its orbital moment, which is left out here, cancels its spin. r²SCAN also puts its one empty majority-spin 4f level at or just above the Fermi level, which closes any real gap or makes it far too narrow.", "r²SCAN puts europium's filled 4f states too high, which often closes a gap, and then makes its magnetic order unreliable. In that functional the crystal's electrons nearly fill whole bands, so the real one may well be a semiconductor."]}, "run_times": {"this_property": ["r²SCAN single point with electric field gradients, 2 runs (16 atoms, spin-polarised): 95 s (384 k-points) and 5.7 min (880 k-points) on 16 vCPUs."]}}